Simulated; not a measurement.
{"formula": "BaCuAs", "space_group": "P2_13", "property": "spin–orbit splittings at the band edges", "method": {"name": "r²SCAN with spin–orbit coupling", "program": "dft", "known_error": "In our tests on 11 semiconductors with no atom heavier than tellurium, r²SCAN's split-off energies were typically 5% under the measured ones (in Carrier and Wei, arXiv:cond-mat/0403409), while its gaps are usually too narrow, and its spin splittings have had only one test against measurement (Sakano et al., arXiv:1205.3005)."}, "notes": ["The bands, and so the gap, were made self-consistent with spin–orbit coupling, with no atom moved.", "Coordinates of k are in the reciprocal axes of the conventional cell."], "caution": "The crystal's structure or ground state is in some doubt; see the notes after the results.", "structure": {"cell": {"a": 6.662}, "sites": [["Ba", "4a", 0.1089, 0.1089, 0.1089], ["Cu", "4a", 0.393, 0.393, 0.393], ["As", "4a", 0.8255, 0.8255, 0.8255]], "relaxed_in": "r²SCAN+rVV10", "starting_structure": "a calculated one from the Alexandria database"}, "values": {"r²SCAN_gap_without_the_coupling_eV": 0.99, "r²SCAN_gap_with_the_coupling_eV": 0.97, "valence_top_at": "near k = (0.5, 0.46, 0)", "conduction_bottom_at": "near k = (0.46, 0, 0)", "valence_spin_splitting_meV": 0, "conduction_spin_splitting_meV": 17}, "ground_state": {"method": "r²SCAN+rVV10", "program": "dft", "energy_above_hull_meV_per_atom": 57, "magnetic_order": "none"}, "notes_on_the_results": {"notes": ["Without the coupling, neither edge is a threefold level that lies clear of the other bands, so no split-off energy is given.", "Spins at the valence edge: the band's two branches lie within 1 meV of each other. The edge lies 0.039 Å⁻¹ from M, where time reversal makes them meet, and 1.7 meV higher than the band there. That is more than the splitting, so the edge has been moved by something else, and no linear coefficient describes it.", "Spins at the conduction edge: the band's two branches lie 17 meV apart. The edge lies 0.039 Å⁻¹ from X, where time reversal makes them meet, and 20 meV lower than the band there. That is more than the splitting, so the edge has been moved by something else, and no linear coefficient describes it.", "The remaining notes are on the crystal's structure and ground state.", "The crystal lies 57 meV per atom above another structure of this formula, one from the Materials Project in space group P6_3/mmc.", "At its size, the gap in r²SCAN+rVV10 is typically 20 to 40% too narrow, by our tests, and can be under half the real one."]}, "run_times": {"this_property": ["r²SCAN single point, 2 runs (12 atoms): 7 s (32 k-points) and 17 s (128 k-points) on 4 vCPUs (Intel Xeon).", "r²SCAN single point with band energies, 3 runs (12 atoms, 5×5×5 k-mesh): from 30 s (bands at 31 k-points) to 37 s (bands at 35 k-points) on 4 vCPUs (Intel Xeon), summing to 1.7 min.", "r²SCAN+SOC single point with band energies (12 atoms, 54 k-points, with a search for the band edges over many further k-points): 38 s on 16 vCPUs (Intel Xeon).", "Together these used 18 vCPU-minutes."]}}